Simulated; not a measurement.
{"formula": "Ag3BO3", "space_group": "R-3c", "property": "point defect", "of": {"defect": "N on O's site"}, "method": {"name": "r²SCAN supercell at one k-point, searched from several starting structures in PBEsol, corrected for its size, and set against HSE06's band edges", "program": "VASP 6.6.1, with our DFT code for the band edges and the permittivity, and pydefect 0.10.1 for the correction", "known_error": "Twenty-four acceptors' levels were 0.26 eV from measured ones on average, and mostly too deep; formation energies were 0.5 eV off for Schottky and Frenkel pairs, nearly all in halides, and a like calculation of neutral oxygen vacancies was 0.8 eV off."}, "notes": ["Charges from +1 to −1 were calculated, in a supercell of 56 atoms whose images lie 9.9 Å apart. There, at one mean-value k-point, away from Γ, VASP relaxed eight defect structures with PBEsol, and then, with r²SCAN, the best at each charge that the defect held. A relaxation stops, often at its first step in the second functional, once it is predicted to gain under 4 meV more in the first or 8 meV in the second, and that gain is counted. One that runs out of steps may have up to 50 meV left. The size correction (after Kumagai and Oba) uses a static permittivity of 9.0 to 14.2 by axis.", "The remaining notes are on the crystal's structure and ground state.", "r²SCAN puts Cu's and Ag's filled d levels too high, so such a compound's gap is typically 0.8 to 1.5 eV too narrow, and can close."], "caution": "Some of these results are doubtful; see the notes after them.", "values": {"host_band_gap_eV": 2.21, "stable_charges": [1, 0, -1], "transition_levels": [{"charges": "+1/0", "above_valence_band_eV": 0.6, "below_conduction_band_eV": 1.62}, {"charges": "0/-1", "above_valence_band_eV": 1.54, "below_conduction_band_eV": 0.67}], "formation_energy_with_fermi_level_at_valence_band_top_eV": {"+1": 3.76, "0": 4.36, "-1": 5.9}, "formation_energy_with_fermi_level_in_mid_gap_eV": 4.36, "growth_for_these_energies": {"chemical_potentials_from_elements_at_0_K_eV": {"N": -1.03, "O": -0.35}, "in_equilibrium_with": ["N₂ gas at 1000 K and 1 bar", "solid Ag₃O from the Materials Project", "solid Ag₃B₅O₉ from the Materials Project"]}, "unpaired_electrons": {"+1": 0, "0": 1, "-1": 0}, "capture_of_a_carrier": {"charge_before": -1, "captures": "hole", "zero_phonon_line_eV": 1.55, "relaxation_energy_eV": 0.45, "mean_phonon_energy_meV": 44, "huang_rhys_factor": null, "classical_barrier_to_nonradiative_capture_eV": 0.66, "emission_peak_if_radiative_eV": 1.09, "emission_width_at_300_K_eV": 0.4}}, "structure": {"cell": {"a": 9.93, "c": 13.399}, "sites": [["Ag", "36f", 0.0025, 0.4945, 0.1232], ["B", "12c", 0, 0, 0.1252], ["O", "36f", 0.0093, 0.143, 0.1247]], "relaxed_in": "r²SCAN", "starting_structure": "a measured one from the Crystallography Open Database"}, "ground_state": {"method": "r²SCAN", "program": "our DFT code", "energy_above_hull_meV_per_atom": 0, "magnetic_order": "none"}, "notes_on_the_results": {"notes": ["Aligned by the mean electrostatic potential, HSE06's valence-band top lies 0.73 eV below r²SCAN's, and its conduction-band bottom 0.28 eV above r²SCAN's, whose gap is 1.20 eV with the supercell's settings. Unless it is said below, a deep level stays put while those edges move, so its depth changes by that edge's shift.", "At a charge of −1, it has 1 B at 1.44 Å and 2 Ag at 2.09 Å, where O had 1 B at 1.38 Å and 2 Ag at 2.13 Å. At a charge of 0, with one unpaired electron and 52% of the atoms' spin on one N, it has 1 B at 1.46 Å and 2 Ag at 2.07 Å, where O had 1 B at 1.38 Å and 2 Ag at 2.13 Å. At a charge of +1, it has 1 B at 1.47 Å and 3 Ag at 2.07 to 2.27 Å, where O had 1 B at 1.38 Å and 2 Ag at 2.13 Å, and lies 0.4 Å off the site.", "By these energies the crystal can't form from O₂ at 1000 K and 1 bar (−1.10 eV for O), so the growth that needs the least of that gas is taken, whether or not it is the best.", "At a charge of −1 the defect can capture a hole from the valence-band top, which frees 1.55 eV. The atoms then move, by 6.7 amu^½ Å in mass-weighted distance, and give 0.45 eV to phonons, so the emission peaks at 1.09 eV. Of that relaxation, 0.20 eV is the correction for the cell's size, mostly for the ions' polarisation beyond it. The motion and its forces are only those within the cell. By the forces that set off that motion, the phonons' mean energy is 44 meV, and so the Huang–Rhys factor is 10. That makes the band 0.33 eV wide at half its height in the cold, and 0.40 eV at 300 K. The two states' parabolas cross 0.66 eV up, which is the classical barrier to capture without light. Any error in HSE06's gap passes into these energies. Stiff modes rule the phonons' mean energy, and far softer ones the atoms' motion, so that Huang–Rhys factor can't be trusted. In our tests in GaN, this method's emission peaks were 0.15 to 0.9 eV too low.", "The level (+1/0) lies inside r²SCAN's own valence band, and would leave the gap if it moved with that edge to HSE06's. Only the nearest neighbours are listed, so longer bonds may be left out."]}, "run_times": {"this_property": ["Our DFT code, r²SCAN single point (28 atoms, 32 k-points): 12 s on 4 vCPUs (AMD EPYC).", "Our DFT code, HSE06 single point with band energies (28 atoms, 50 k-points, bands at 2 k-points): 3.4 min on 16 vCPUs (AMD EPYC).", "Our DFT code, r²SCAN single point with band energies (28 atoms, 54 k-points, bands at 4 k-points): 17 s on 4 vCPUs (AMD EPYC).", "Our DFT code, r²SCAN DFPT Γ-point phonons, permittivity and Born charges with their ground state (28 atoms, 80 k-points, further k-points of its own for the field's response): 3.0 min on 16 vCPUs (AMD EPYC).", "pydefect, finite-size charge corrections, 17 runs: 2 to 4 s each on 4 vCPUs (AMD EPYC), summing to 49 s.", "Its runs, timed or not, include those on the perfect crystal, and any on an element, but not those behind its hull of competing phases."]}}